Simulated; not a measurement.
{"reaction": "[Ce(C₂H₄NO₂)₂(H₂O)₅]⁺ ⇌ [Ce(C₂H₄NO₂)₂(OH)(H₂O)₃] + H₂O + H⁺", "what": "Loss of a proton from Ce(III) with 2 × glycinate, at a net charge of +1", "ligand": {"name": "glycinate", "as_a_neutral_molecule": "C₂H₅NO₂", "SMILES_without_its_movable_protons,_and_with_its_donors_numbered": "[NH2:1]CC([O-:2])=[O:3]"}, "about": "An equilibrium in water at 25 °C and infinite dilution, of the sort that decides what wet etches, cleans and polishes dissolve and keep in solution. A complex here has one central atom, and is given in its lowest form found, with whatever number of bound waters that has. Ions and ligands are crossed to fill series, so many of these species would really precipitate, polymerise or react further, or form too slowly to be seen, and none of that is considered.", "series": ["Loss of a proton from M(III) with 2 × glycinate, at a net charge of +1", "Loss of a proton from Ce(III) with 2 × L, at a net charge of +1", "Loss of a proton from Ce(III) with n × glycinate, at a net charge of +3 − n", "Loss of a proton from Ce(III) with 2 × glycinate, at a net charge of q"], "method": {"solvent": "There are two models of the water, both inside a continuum. The fuller one gives each solute 12 explicit outer waters, beyond any that are bound to its centre. The other has no outer waters. The continuum has no hydrogen bonds, and hydrates small or highly charged ions too weakly, so without outer waters a reaction that neutralises charge is often too favourable by many powers of ten.", "structures": "The learned potential OrbMol-v2, with a cheap continuum and corrections from DFT, searched the number of bound waters, the donors, the protons' places, the shape and the conformation. The lowest forms were then relaxed in B3LYP-D4 by PySCF, in C-PCM water with SMD's radii, with def2-SVP on H to F, def2-TZVP on heavier atoms (less the main groups' f functions), and diffuse functions on N, chalcogens and halogens. They were ranked by their free energy in ωB97M-V, the main method, less 8 kJ/mol for each bound water, which is our estimate of its gain from outer waters. The lowest was given outer waters, as were any close second and any likely form with one or two more bound waters, which may last only among outer ones. The lowest of those was then taken, by that method and the potential's vibrations, or by DFT's own where those were in doubt. It's used in every method. The model with no outer waters uses the form from which that cluster was begun, which needn't be its own lowest. Except under its clusters, a species is described below as it is with no outer waters.", "outer_waters": "The learned potential searched about 250 arrangements of the outer waters on that form, and B3LYP-D4 relaxed the whole of the likeliest cluster in which the solute keeps its protons and ligands. Its vibrations are from one-sided differences of DFT's forces, less the potential's estimate of their anharmonic error. A solute X has the chemical potential of X(H₂O)₁₂, less that of (H₂O)₁₂ at a twelfth of the liquid's concentration. One minimum so stands for the liquid's many arrangements. Bound waters may come off as it relaxes, which leaves more than 12 outer ones, and those further ones are subtracted at water's own chemical potential. The solute's conformation isn't searched again among the waters, so it may keep an inner hydrogen bond that they would really open. A free ligand, or an ion with only water's ligands, usually has the mean of two or three independent searches. Any CCSD(T) value with outer waters is ωB97M-V's, plus what CCSD(T) changes in the reaction without them, in which each proton is for this counted as H₃O⁺ less H₂O. There is none if a species has another form among the waters.", "free_energies": "All methods share the terms for nuclear motion: a rigid rotor with B3LYP-D4's unscaled harmonic vibrations, from differences of its forces, with Grimme's free-rotor entropy for modes under about 100 cm⁻¹. Small imaginary wavenumbers, which waters' nearly free turns often give, count as real. The terms include the spin's multiplicity and the symmetry number, which for a complex and its clusters is that of its donors on the nearest ideal polyhedron, halved if it's chiral and its ligand isn't. A linear complex has the whole molecule's, if that is larger. Other forms, conformers and orbital degeneracy aren't counted. Solutes are at 1 mol/L, and water is the pure liquid.", "stand_ins": "So it searched again, with a closed-shell element standing in for the centre, for the forms and outer waters of [Ce(C₂H₄NO₂)₂(H₂O)₅]⁺, and for the forms and outer waters of [Ce(C₂H₄NO₂)₂(OH)(H₂O)₃]. DFT relaxed both results with the real element, and the second was taken if it was clearly lower or a new form.", "energies": "Final energies are single points by PySCF, in the def2-TZVPD basis with density fitting, in SMD's continuum of water at 25 °C, with SMD18's radii for Br and I and at least 2 Å for each metal. Elements past Kr have def2's scalar-relativistic core potentials, and there is no other relativity, no spin–orbit coupling and no counterpoise correction. The second continuum is C-PCM, with 1.2 times the van der Waals radii (1.32 Å for H, and at least 2.4 Å for metals) and no surface tensions. The values in a vacuum are on the same structures. There most ions with two or more negative charges don't bind their last electrons, which only the basis holds in. Ce has def2-TZVP, with no diffuse functions. Open shells are unrestricted. Several fillings of the centre's open shell were tried where its levels lie close. ", "water": "With outer waters, a water molecule's chemical potential is the step from (H₂O)₁₂ to (H₂O)₁₃, by the means of about 16 searches of each. Without them, it's that of one molecule in the continuum, at 55.34 mol/L.", "protons": "With outer waters, the proton's chemical potential is calculated, as the step from (H₂O)₁₂ to H⁺(H₂O)₁₂. Without them it isn't calculated: its hydration free energy is −1112.5 kJ/mol, which Tissandier and colleagues derived from measurements (as given by Kelly, Cramer and Truhlar, J. Phys. Chem. B 111, 408).", "properties": "Charges, spins and Wiberg's bond orders are of ωB97M-V's orbitals in SMD, in intrinsic atomic orbitals that are built on the free atoms' Hartree–Fock orbitals. The frontier levels are that calculation's too, where the lowest empty one is often a diffuse state, and the dipole is about the centre of mass.", "tests": "Of 464 species that were searched again with twice the starts, 13 came out over 14 kJ/mol lower with outer waters, which is 2.5 powers of ten in a constant, and 13 as much higher. The largest fall was 25 kJ/mol. Of 925 searches of outer waters on ions that had several, 1 ended over 25 kJ/mol above their middle one, or the lower of two. Such a stray is left out, but wouldn't be noticed in a complex with a ligand, which nearly always has only one. In 189 reactions with no outer waters, ωB97M-V/def2-QZVPPD was 2.9 kJ/mol from the main method on average (4.2% of their free energies' mean size). In 189 reactions with no outer waters, ωB97M-V by Psi4 was 0.9 kJ/mol from the main method on average (1.3% of their free energies' mean size).", "runs": "The runs below include those on rival forms, whose warnings needn't apply to the forms that are used."}, "results": [{"model": "with 12 outer waters", "equation": "[Ce(C₂H₄NO₂)₂(H₂O)₅]⁺ ⇌ [Ce(C₂H₄NO₂)₂(OH)(H₂O)₃] + H₂O + H⁺", "known_error": "Against 183 pKa values of complexes and oxoacids that were measured, or follow from measured constants, ωB97M-V's values with 12 outer waters were 1.6 powers of ten off on average (26% of their mean size), with a mean error of −0.3. The other methods' average misses were: PBE0-D3(BJ) 2.2, r²SCAN-D4 2.6, CCSD(T) 2.1 (on 81). Between like-charged cases that differ only in the ion or the ligand, the 1548 changes were off by 55% of their measured mean size, and 90% of the 1221 of a power of ten or more had the right sign. Within one oxidation state, the 563 changes were off by 80% of their measured mean size, and 85% of the 362 of a power of ten or more had the right sign. The check of ωB97M-V, whose marks were 2 powers of ten, 50% and 85%, was missed. For the 50 with this case's charges, the mean error was −0.1, with a standard deviation of 2.5. Too few have this ion or this ligand to give an error for those.", "scatter": "Independent searches of one solute's outer waters scatter by about 6 kJ/mol, which here is a standard deviation of about 1.4 in the value.", "pKa": {"ωB97M-V": 14.3, "PBE0-D3(BJ)": 11.5, "r²SCAN-D4": 11.9}, "agreement": "The 3 methods agree in sign, and span 2.8, or 20% of ωB97M-V's value. They share the structures and the model of the water, whose errors aren't in that spread."}, {"model": "with no outer waters", "equation": "[Ce(C₂H₄NO₂)₂(H₂O)₅]⁺ ⇌ [Ce(C₂H₄NO₂)₂(OH)(H₂O)₃] + H₂O + H⁺", "known_error": "Against 184 pKa values of complexes and oxoacids that were measured, or follow from measured constants, ωB97M-V's values with no outer waters were 3.7 powers of ten off on average (61% of their mean size), with a mean error of −1.6. The other methods' average misses were: PBE0-D3(BJ) 3.7, r²SCAN-D4 3.6, LC-ωPBE-D3(BJ) 3.8, CCSD(T) 4.3 (on 98). Between like-charged cases that differ only in the ion or the ligand, the 1583 changes were off by 91% of their measured mean size, and 87% of the 1256 of a power of ten or more had the right sign. Within one oxidation state, the 564 changes were off by 118% of their measured mean size, and 85% of the 363 of a power of ten or more had the right sign. The check of ωB97M-V, whose marks were 2 powers of ten, 50% and 85%, was missed. For the 50 with this case's charges, the mean error was −2.6, with a standard deviation of 3.1. Too few have this ion or this ligand to give an error for those.", "pKa": {"ωB97M-V": 10.7, "PBE0-D3(BJ)": 12.0, "r²SCAN-D4": 10.8, "LC-ωPBE-D3(BJ)": 12.6}, "agreement": "The 4 methods agree in sign, and span 1.9, or 18% of ωB97M-V's value. They share the structures and the model of the water, whose errors aren't in that spread.", "in_another_continuum": {"ωB97M-V in C-PCM": 9.0}}], "free_energy's_parts_kJ_per_mol": {"ωB97M-V energy in a vacuum": 1076.7, "ωB97M-V SMD solvation": 180.4, "the protons' cited hydration": -1112.5, "B3LYP-D4 nuclear motion, with spin and symmetry": -83.5, "total with no outer waters": 61.0, "ωB97M-V change to the model with outer waters": 20.3, "total with 12 outer waters": 81.4}, "species": [{"species": "[Ce(C₂H₄NO₂)₂(H₂O)₅]⁺", "spin": "doublet", "spins_tried": ["doublet"], "ωB97M-V_⟨S²⟩": 0.75, "coordination_number": 9, "shape": "tricapped trigonal prismatic", "bonds_to_the_centre": [{"donor": "carboxyl O of C₂H₄NO₂", "B3LYP-D4_lengths_Å": [2.471, 2.494], "ωB97M-V_bond_orders": [0.41, 0.39]}, {"donor": "amine N of C₂H₄NO₂", "B3LYP-D4_lengths_Å": [2.675, 2.69], "ωB97M-V_bond_orders": [0.31, 0.32]}, {"donor": "H₂O", "B3LYP-D4_lengths_Å": [2.623, 2.626, 2.634, 2.635, 2.638], "ωB97M-V_bond_orders": [0.28, 0.28, 0.27, 0.27, 0.27]}], "ωB97M-V_charges_e": {"Ce": 1.36, "C₂H₄NO₂, on average": -0.56, "H₂O, on average": 0.15}, "ωB97M-V_spin_on_the_centre": 1.01, "most_positive_proton": {"on": "O", "ωB97M-V_charge_e": 0.426, "B3LYP-D4_bond_length_Å": 0.969}, "ωB97M-V_levels_eV": {"highest filled": -8.59, "lowest empty": 0.377}, "ωB97M-V_dipole_D": 13.68, "ωB97M-V_SMD_solvation_energy_kJ_per_mol": -503.7, "B3LYP-D4_zero_point_energy_kJ_per_mol": 674.4, "symmetry_number": 0.5, "searched": {"relaxations by the learned potential": 1392, "constitutions ranked by DFT": 176, "forms that DFT began to relax": 44}, "other_forms": [{"form": "[Ce(C₂H₄NO₂)₂(H₂O)₄]⁺", "spin": "doublet", "shape": "square antiprismatic", "donors": {"amine N of C₂H₄NO₂": 2, "carboxyl O of C₂H₄NO₂": 2, "H₂O": 4}, "free_energy_above_it_with_no_outer_waters_kJ_per_mol": {"ωB97M-V": -6.8, "PBE0-D3(BJ)": -12.1, "r²SCAN-D4": -6.1, "LC-ωPBE-D3(BJ)": -13.2}}, {"form": "[Ce(C₂H₄NO₂)₂(H₂O)₆]⁺", "spin": "doublet", "shape": "capped square antiprismatic", "donors": {"carboxyl O of C₂H₄NO₂": 2, "amine N of C₂H₄NO₂": 1, "H₂O": 6}, "free_energy_above_it_with_no_outer_waters_kJ_per_mol": {"ωB97M-V": 9.1, "PBE0-D3(BJ)": 8.0, "r²SCAN-D4": -0.7, "LC-ωPBE-D3(BJ)": 15.2}}], "B3LYP-D4_harmonic_wavenumbers_cm⁻¹": "30 34 46 52 54 66 77 81 85 92 100 110 111 118 123 128 132 137 141 148 161 175 183 192 193 201 205 210 227 230 238 280 299 302 325 329 332 347 362 372 396 423 442 461 485 532 535 588 589 701 703 904 909 923 925 1025 1031 1085 1088 1158 1165 1309 1312 1358 1360 1405 1407 1442 1445 1561 1563 1574 1574 1580 1592 1595 1600 1603 3047 3049 3100 3102 3488 3489 3562 3563 3754 3755 3757 3761 3762 3833 3837 3838 3839 3843", "B3LYP-D4_atoms_Å": "Ce 0.000 0.000 0.000; N 2.254 -0.569 -1.324; C 3.362 -0.861 -0.411; C 3.283 -0.027 0.871; O 2.156 0.507 1.146; O 4.302 0.061 1.587; H 2.455 0.273 -1.867; H 2.143 -1.325 -2.002; H 4.355 -0.718 -0.868; H 3.299 -1.917 -0.101; N -2.107 1.612 -0.439; C -3.255 1.268 0.406; C -3.306 -0.228 0.728; O -2.240 -0.902 0.521; O -4.362 -0.699 1.197; H -2.332 1.445 -1.422; H -1.898 2.609 -0.360; H -3.158 1.792 1.371; H -4.222 1.571 -0.027; O 0.371 -1.703 1.963; O -0.549 0.065 -2.580; O -0.415 1.347 2.212; O -0.162 -2.442 -0.974; O 0.912 2.309 -0.880; H -0.945 2.159 2.218; H -0.224 -0.708 -3.067; H 0.891 -1.319 2.687; H 0.556 -3.039 -0.709; H 1.641 2.603 -0.311; H 0.455 1.606 2.557; H -0.970 -2.857 -0.630; H -0.451 -2.012 2.376; H -0.191 0.832 -3.054; H 0.352 3.091 -1.004", "forms_compared_with_outer_waters": {"about": "Each is from its own search, and as DFT left it. Their free energies are by ωB97M-V and the learned potential's vibrations, and are unsure by about 10 kJ/mol. ", "forms": [{"form": "[Ce(C₂H₄NO₂)₂(H₂O)₅]⁺", "spin": "doublet", "shape": "capped square antiprismatic", "donors": {"amine N of C₂H₄NO₂": 2, "carboxyl O of C₂H₄NO₂": 2, "H₂O": 5}, "free_energy_kJ_per_mol": 0}, {"form": "[Ce(C₂H₄NO₂)₂(H₂O)₆]⁺", "spin": "doublet", "shape": "capped square antiprismatic", "donors": {"carboxyl O of C₂H₄NO₂": 2, "amine N of C₂H₄NO₂": 1, "H₂O": 6}, "free_energy_kJ_per_mol": 23}]}, "its_clusters_with_outer_waters": [{"hydrogen_bonds_given_to_the_outer_waters": 10, "hydrogen_bonds_taken_from_them": 8, "ωB97M-V_charge_on_them_e": 0.16, "B3LYP-D4_bonds_to_the_centre_Å": {"carboxyl O of C₂H₄NO₂": [2.5, 2.568], "amine N of C₂H₄NO₂": [2.709, 2.715], "H₂O": [2.584, 2.595, 2.63, 2.661, 2.663]}, "ωB97M-V_chemical_potential_less_that_with_no_outer_waters_kJ_per_mol": -27.8}], "the_first_cluster's_B3LYP-D4_atoms_Å": "Ce 0.000 0.000 0.000; N 2.239 -0.325 -1.490; C 3.351 -0.879 -0.717; C 3.377 -0.327 0.702; O 2.291 0.186 1.145; O 4.432 -0.410 1.366; H 2.494 0.599 -1.843; H 2.055 -0.904 -2.310; H 4.337 -0.710 -1.179; H 3.219 -1.969 -0.626; N -2.095 1.703 -0.281; C -3.223 1.307 0.567; C -3.252 -0.202 0.792; O -2.328 -0.882 0.232; O -4.139 -0.698 1.520; H -2.350 1.636 -1.267; H -1.854 2.680 -0.112; H -3.123 1.782 1.554; H -4.204 1.612 0.164; O -0.031 -1.672 2.073; O -0.763 0.030 -2.468; O -0.451 1.322 2.187; O 0.146 -2.482 -0.948; O 0.779 2.410 -0.710; H -0.226 2.272 2.077; H -0.328 -0.635 -3.045; H 0.398 -1.243 2.844; H 0.768 -2.971 -0.359; H 1.755 2.529 -0.834; H 0.147 0.991 2.893; H -0.730 -2.933 -0.825; H -0.927 -1.968 2.384; H -0.640 0.914 -2.888; H 0.556 3.034 0.016; O -0.328 2.645 -3.201; H -1.141 3.172 -3.194; H 0.040 2.721 -2.288; O 3.318 0.632 5.599; H 3.695 -0.130 6.064; H 3.971 0.851 4.890; O 4.856 1.294 3.438; H 5.814 1.420 3.505; H 4.719 0.623 2.716; O -2.392 -5.078 1.769; H -1.585 -5.575 1.978; H -3.117 -5.712 1.882; O 1.417 -0.012 3.712; H 1.961 0.074 2.896; H 2.026 0.170 4.466; O -2.352 -3.459 -0.543; H -2.508 -2.558 -0.165; H -2.370 -4.065 0.228; O -2.472 -2.523 2.949; H -3.139 -2.000 2.452; H -2.522 -3.430 2.578; O 3.011 2.763 1.915; H 3.728 2.550 2.548; H 2.637 1.876 1.710; O 1.661 -3.567 1.077; H 1.062 -2.963 1.582; H 1.398 -4.462 1.337; O 0.516 3.843 1.638; H 1.452 3.687 1.903; H 0.288 4.742 1.916; O 0.528 -2.143 -3.616; H 0.424 -2.458 -2.684; H 0.004 -2.752 -4.157; O 3.483 2.759 -0.813; H 3.757 3.609 -1.188; H 3.512 2.884 0.165"}, {"species": "[Ce(C₂H₄NO₂)₂(OH)(H₂O)₃]", "spin": "doublet", "spins_tried": ["doublet"], "ωB97M-V_⟨S²⟩": 0.751, "coordination_number": 8, "shape": "dodecahedral", "bonds_to_the_centre": [{"donor": "carboxyl O of C₂H₄NO₂", "B3LYP-D4_lengths_Å": [2.451, 2.485], "ωB97M-V_bond_orders": [0.43, 0.4]}, {"donor": "amine N of C₂H₄NO₂", "B3LYP-D4_lengths_Å": [2.67, 2.691], "ωB97M-V_bond_orders": [0.31, 0.3]}, {"donor": "OH", "B3LYP-D4_lengths_Å": [2.321], "ωB97M-V_bond_orders": [0.68]}, {"donor": "H₂O", "B3LYP-D4_lengths_Å": [2.628, 2.654, 2.762], "ωB97M-V_bond_orders": [0.27, 0.25, 0.2]}], "ωB97M-V_charges_e": {"Ce": 1.33, "C₂H₄NO₂, on average": -0.57, "OH": -0.53, "H₂O, on average": 0.11}, "ωB97M-V_spin_on_the_centre": 1.01, "most_positive_proton": {"on": "O", "ωB97M-V_charge_e": 0.425, "B3LYP-D4_bond_length_Å": 0.97}, "ωB97M-V_levels_eV": {"highest filled": -8.186, "lowest empty": 0.426}, "ωB97M-V_dipole_D": 21.26, "ωB97M-V_SMD_solvation_energy_kJ_per_mol": -292.5, "B3LYP-D4_zero_point_energy_kJ_per_mol": 575.5, "symmetry_number": 0.5, "searched": {"relaxations by the learned potential": 432, "constitutions ranked by DFT": 64, "forms that DFT began to relax": 18}, "other_forms": [{"form": "[Ce(C₂H₄NO₂)₂(OH)(H₂O)₃]", "spin": "doublet", "shape": "pentagonal bipyramidal", "donors": {"amine N of C₂H₄NO₂": 1, "carboxyl O of C₂H₄NO₂": 2, "H₂O": 3, "OH": 1}, "free_energy_above_it_with_no_outer_waters_kJ_per_mol": {"ωB97M-V": 1.4, "PBE0-D3(BJ)": -3.1, "r²SCAN-D4": -2.7, "LC-ωPBE-D3(BJ)": -0.1}}, {"form": "[Ce(C₂H₄NO₂)₂(OH)(H₂O)₂]", "spin": "doublet", "shape": "pentagonal bipyramidal", "donors": {"amine N of C₂H₄NO₂": 2, "carboxyl O of C₂H₄NO₂": 2, "OH": 1, "H₂O": 2}, "free_energy_above_it_with_no_outer_waters_kJ_per_mol": {"ωB97M-V": -5.4, "PBE0-D3(BJ)": -8.3, "r²SCAN-D4": -2.0, "LC-ωPBE-D3(BJ)": -10.6}}], "B3LYP-D4_harmonic_wavenumbers_cm⁻¹": "25 30 40 50 50 61 63 65 71 84 87 94 102 105 107 117 123 131 181 189 195 199 201 214 223 237 271 295 301 330 338 358 365 374 418 423 425 527 530 584 587 702 702 815 899 903 917 919 1016 1018 1086 1086 1156 1157 1308 1309 1355 1356 1402 1404 1438 1441 1567 1572 1577 1591 1592 1596 1603 3046 3048 3099 3102 3320 3487 3491 3562 3564 3758 3760 3811 3838 3839 3842", "B3LYP-D4_atoms_Å": "Ce 0.000 0.000 0.000; N 0.472 -0.116 2.626; C -0.277 0.909 3.358; C -0.487 2.177 2.526; O -0.308 2.078 1.263; O -0.847 3.220 3.108; H 1.478 0.047 2.715; H 0.297 -1.040 3.022; H 0.186 1.188 4.319; H -1.283 0.520 3.587; N 1.037 1.867 -1.637; C 2.387 2.250 -1.211; C 3.159 1.081 -0.588; O 4.397 1.187 -0.470; O 2.477 0.076 -0.192; H 0.443 2.693 -1.717; H 1.065 1.443 -2.566; H 2.995 2.684 -2.021; H 2.306 3.017 -0.424; O -2.103 -0.924 0.333; O -2.145 1.081 -1.364; O 0.790 -2.454 0.513; O 0.201 -1.106 -2.404; H 1.100 -1.402 -2.618; H 1.524 -2.765 -0.041; H -2.133 0.832 -2.301; H -2.514 -1.790 0.446; H -2.522 0.297 -0.888; H 0.095 -3.123 0.410; H -0.356 -1.891 -2.530", "forms_compared_with_outer_waters": {"about": "Each is from its own search, and as DFT left it. Their free energies are by ωB97M-V and the learned potential's vibrations, and are unsure by about 10 kJ/mol. ", "forms": [{"form": "[Ce(C₂H₄NO₂)₂(OH)(H₂O)₃]", "spin": "doublet", "shape": "dodecahedral", "donors": {"amine N of C₂H₄NO₂": 2, "carboxyl O of C₂H₄NO₂": 2, "OH": 1, "H₂O": 3}, "free_energy_kJ_per_mol": 0}, {"form": "[Ce(C₂H₄NO₂)₂(OH)(H₂O)₃]", "spin": "doublet", "shape": "pentagonal bipyramidal", "donors": {"amine N of C₂H₄NO₂": 1, "carboxyl O of C₂H₄NO₂": 2, "H₂O": 3, "OH": 1}, "free_energy_kJ_per_mol": 13}]}, "its_clusters_with_outer_waters": [{"hydrogen_bonds_given_to_the_outer_waters": 8, "hydrogen_bonds_taken_from_them": 8, "ωB97M-V_charge_on_them_e": -0.2, "B3LYP-D4_bonds_to_the_centre_Å": {"carboxyl O of C₂H₄NO₂": [2.475, 2.559], "amine N of C₂H₄NO₂": [2.66, 2.717], "OH": [2.365], "H₂O": [2.598, 2.674, 2.678]}, "ωB97M-V_chemical_potential_less_that_with_no_outer_waters_kJ_per_mol": -23.6}], "the_first_cluster's_B3LYP-D4_atoms_Å": "Ce 0.000 0.000 0.000; N 0.744 0.740 2.444; C 0.272 2.083 2.786; C 0.195 2.992 1.559; O 0.194 2.432 0.417; O 0.104 4.231 1.732; H 1.768 0.709 2.473; H 0.426 0.066 3.140; H 0.885 2.576 3.558; H -0.753 2.018 3.185; N 0.908 1.089 -2.317; C 2.241 1.669 -2.153; C 3.090 0.870 -1.169; O 4.315 1.140 -1.080; O 2.515 -0.024 -0.474; H 0.265 1.784 -2.698; H 0.935 0.322 -2.993; H 2.802 1.765 -3.098; H 2.146 2.683 -1.736; O -1.840 -0.844 1.224; O -2.010 0.969 -1.330; O 1.038 -2.247 1.022; O -0.315 -1.943 -1.809; H 0.552 -2.396 -1.837; H 1.584 -2.600 0.285; H -2.111 0.471 -2.171; H -1.658 -1.175 2.118; H -2.832 0.760 -0.823; H 0.389 -2.959 1.236; H -0.942 -2.522 -1.302; O -2.261 -3.010 -0.247; H -2.160 -2.186 0.326; H -3.061 -2.844 -0.789; O -2.210 -0.847 -3.419; H -2.091 -0.776 -4.378; H -1.415 -1.313 -3.068; O -0.823 -4.162 1.724; H -1.471 -4.016 0.996; H -0.597 -5.104 1.711; O 3.797 0.251 3.153; H 3.302 -0.584 3.298; H 4.398 0.075 2.394; O -4.117 0.017 0.180; H -3.342 -0.347 0.699; H -4.320 -0.680 -0.477; O 2.366 -2.636 -1.364; H 3.158 -3.133 -1.614; H 2.656 -1.715 -1.185; O 2.103 -1.980 3.511; H 1.830 -2.115 2.568; H 2.534 -2.808 3.772; O 5.516 3.183 -2.459; H 5.067 2.434 -1.996; H 6.105 2.758 -3.100; O 5.561 -0.095 1.005; H 5.665 -1.029 0.771; H 5.112 0.316 0.221; O -0.797 -2.294 3.861; H -0.885 -3.011 3.200; H 0.166 -2.131 3.891; O 0.017 5.405 4.188; H -0.708 4.986 4.673; H 0.041 4.934 3.316; O -4.255 -1.948 -1.899; H -4.994 -2.339 -2.388; H -3.636 -1.588 -2.576"}], "run_times": ["a search by a learned potential (OrbMol-v2, with a cheap continuum), with single points by B3LYP-D4 in C-PCM water in PySCF, 2 runs (37 to 40 atoms): 1,845 to 3,078 s each on 16 vCPUs (AMD EPYC, Intel Xeon).", "relaxation of the likeliest forms by B3LYP-D4 in C-PCM water, in PySCF, 4 runs (34 to 37 atoms): 2,922 to 6,070 s each on 16 vCPUs (AMD EPYC, Intel Xeon).", "a search by a learned potential (OrbMol-v2, with a cheap continuum), with single points and forces by B3LYP-D4 in C-PCM water in PySCF, 3 runs (37 to 40 atoms): 3,645 to 4,827 s each on 16 vCPUs (AMD EPYC).", "relaxation of the likeliest forms by B3LYP-D4 in C-PCM water, in PySCF, 4 runs (39 to 40 atoms): 3,559 to 6,485 s each on 32 vCPUs (AMD EPYC, Intel Xeon).", "a search by a learned potential (OrbMol-v2, with a cheap continuum and a closed-shell stand-in for the centre), with single points by B3LYP-D4 in C-PCM water in PySCF (40 atoms): 3,939 s on 16 vCPUs (Intel Xeon).", "a search by a learned potential (OrbMol-v2, with a cheap continuum and a closed-shell stand-in for the centre), with single points and forces by B3LYP-D4 in C-PCM water in PySCF, 2 runs (39 to 40 atoms): 4,212 to 4,388 s each on 16 vCPUs (AMD EPYC, Intel Xeon).", "a search by a learned potential (OrbMol-v2, with a cheap continuum), with single points by B3LYP-D4 in C-PCM water in PySCF (3 atoms): 18 s on 8 vCPUs (AMD EPYC).", "relaxation of the likeliest forms by B3LYP-D4 in C-PCM water, in PySCF (3 atoms): 17 s on 4 vCPUs (AMD EPYC).", "vibrations by B3LYP-D4 in C-PCM water, in PySCF (3 atoms): 5 s on 4 vCPUs (AMD EPYC).", "def2-TZVPD single points in PySCF, in four functionals in SMD water, and in ωB97M-V also in C-PCM and a vacuum (3 atoms): 11 s on 4 vCPUs (AMD EPYC).", "def2-TZVPD single points in PySCF, in four functionals in SMD water, and in ωB97M-V also in C-PCM and a vacuum, 24 runs (24 to 34 atoms): 1,256 to 2,887 s each on 8 vCPUs (AMD EPYC, Intel Xeon).", "def2-TZVPD single points in PySCF, in four functionals in SMD water, and in ωB97M-V also in C-PCM and a vacuum, 5 runs (36 to 40 atoms): 1,286 to 1,766 s each on 16 vCPUs (AMD EPYC).", "vibrations by B3LYP-D4 in C-PCM water, in PySCF, 9 runs (27 to 37 atoms): 967 to 2,363 s each on 32 vCPUs (AMD EPYC, Intel Xeon).", "a search of outer waters by a learned potential (OrbMol-v2, with a cheap continuum), 5 runs (66 to 73 atoms): 990 to 1,809 s each on 32 vCPUs (AMD EPYC, Intel Xeon).", "relaxation with outer waters by B3LYP-D4 in C-PCM water, in PySCF, 10 runs (66 to 73 atoms): 1,911 to 4,529 s each on 32 vCPUs (AMD EPYC).", "a search of outer waters by a learned potential (OrbMol-v2, with a cheap continuum), with a closed-shell stand-in for the centre, 5 runs (66 to 73 atoms): 1,183 to 3,613 s each on 32 vCPUs (AMD EPYC, Intel Xeon).", "def2-TZVPD single points in PySCF, in three functionals in SMD water, 5 runs (66 to 73 atoms): 1,457 to 2,650 s each on 60 vCPUs (AMD EPYC, Intel Xeon).", "vibrations with outer waters by B3LYP-D4 in C-PCM water, in PySCF, 16 runs (66 to 70 atoms): 2,558 to 7,527 s each on 32 vCPUs (AMD EPYC, Intel Xeon).", "a search for forms with more bound waters by a learned potential (OrbMol-v2, with a cheap continuum), with single points by B3LYP-D4 in C-PCM water in PySCF (33 atoms): 358 s on 16 vCPUs (Intel Xeon)."]}